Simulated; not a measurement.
{"formula": "Hf4Fe3Ir", "space_group": "Pmmm", "property": "orbital make-up of the electronic states", "method": {"name": "r²SCAN, with Löwdin's projections of the states", "program": "our DFT code", "known_error": "In our tests on 61 crystals, our DFT code and VASP agreed within 0.05 eV on a centre and 1 point on a share nine times in ten, but another choice of orbitals often changes a share by 10 to 60% of itself, and typically moves a centre by 0.1 eV, or by 0.3 for an early metal's d and 0.7 for a metal's p."}, "notes": ["Our DFT code projects the states on free atoms' orbitals, made orthogonal by Löwdin's method, and our own script averages over energy, so counts and shares are approximate.", "A shell's centre is the mean energy of the middle 80% of its filled states, over all its element's atoms, and its marks are the means around their 10% and 90% points. Its count includes its share of the bonds, so a formally empty shell has one too.", "Energies are from the Fermi level, and states are counted down to −12 eV, or −17 for Hf 5d. A shell may have gaps between its marks, so its centre is a mean and needn't be a level. Weight in a distant band can pull a mark far out, and the centre too.", "Densities of states are of both spins, and are converged to about 5%, except beside narrow peaks and in dips. Those at the Fermi level are averaged over about 0.1 eV, so beside a steep edge they take in its tail.", "The rest of the states lies in shells that aren't named, such as most elements' outer s, or in no orbital, as between the atoms. Most metals' empty p shells aren't projected on, so their neighbours' counts and shares take in part of that weight.", "These states are calculated without spin–orbit coupling, which would split Hf 5d and Ir 5d.", "The remaining notes are on the crystal's structure and ground state.", "r²SCAN puts the magnetic metals Cr, Fe and Co too low in energy beside many of their compounds, so one that has been made can seem unstable, most of all where that element is among its competing phases.", "r²SCAN can give a metal moments that are too large, or that the real one lacks, and can choose the wrong order."], "caution": "The crystal's structure or ground state is in some doubt; see the notes after the results.", "values": {"filled_shells": {"Hf 5d": {"electrons_per_atom": 3.1, "centre_eV": -2.64, "lower_mark_eV": -4.8, "upper_mark_eV": -0.9}, "Fe 3d": {"electrons_per_atom": 6.9, "centre_eV": -1.67, "lower_mark_eV": -3.1, "upper_mark_eV": -0.7}, "Ir 5d": {"electrons_per_atom": 7.9, "centre_eV": -3.79, "lower_mark_eV": -5.1, "upper_mark_eV": -2.0}}, "states_at_the_fermi_level_per_eV_per_atom": 0.44, "mean_states_per_eV_per_atom_in_ranges_from_the_fermi_level": {"−1.5 to 0 eV": 1.22, "−0.3 to 0 eV": 0.38, "0 to 0.3 eV": 0.49, "0 to 1.5 eV": 0.67}, "shares_at_the_fermi_level_percent": {"Hf 5d": 36, "Fe 3d": 33, "Ir 5d": 11, "the rest": 21}, "states_at_the_fermi_level_per_eV_per_atom_of_its_element": {"Hf 5d": 0.31, "Fe 3d": 0.38, "Ir 5d": 0.37}}, "structure": {"cell": {"a": 3.199, "b": 4.494, "c": 8.943}, "sites": [["Hf", "1a", 0, 0, 0], ["Hf", "1c", 0, 0, 0.5], ["Hf", "2r", 0, 0.5, 0.2411], ["Fe", "1f", 0.5, 0.5, 0], ["Fe", "2s", 0.5, 0, 0.2508], ["Ir", "1h", 0.5, 0.5, 0.5]], "relaxed_in": "r²SCAN", "starting_structure": "a calculated one from the Alexandria database"}, "ground_state": {"method": "r²SCAN", "program": "our DFT code", "energy_above_hull_meV_per_atom": 68, "magnetic_order": "antiferromagnetic"}, "notes_on_the_results": {"notes": ["Within 1.5 eV of the Fermi level the density of states, per eV and atom and averaged over about 0.1 eV, is highest (2.33) at −1.40 eV. It stays above half of that from −2.43 to −0.68 eV, which reaches beyond those 1.5 eV. Within 1.5 eV of the Fermi level it is lowest (0.37) at −0.20 eV.", "The remaining notes are on the crystal's structure and ground state.", "In its magnetic order, a distortion strains the crystal by up to 0.9% and shifts atoms by up to 0.01 Å, which is averaged out in the structure that is given."]}, "run_times": {"this_property": ["Our DFT code, r²SCAN single point with density of states (16 atoms, 176 k-points, 1,344-point k-mesh for the density of states, spin-polarised): 4.7 min on 16 vCPUs (AMD EPYC)."]}}